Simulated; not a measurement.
{"formula": "Cr3C2", "space_group": "Pnma", "property": "orbital make-up of the electronic states", "method": {"name": "r²SCAN, with Löwdin's projections of the states", "program": "our DFT code", "known_error": "In our tests on 61 crystals, our DFT code and VASP agreed within 0.05 eV on a centre and 1 point on a share nine times in ten, but another choice of orbitals often changes a share by 10 to 60% of itself, and typically moves a centre by 0.1 eV, or by 0.3 for an early metal's d and 0.7 for a metal's p."}, "notes": ["Our DFT code projects the states on free atoms' orbitals, made orthogonal by Löwdin's method, and our own script averages over energy, so counts and shares are approximate.", "A shell's centre is the mean energy of the middle 80% of its filled states, over all its element's atoms, and its marks are the means around their 10% and 90% points. Its count includes its share of the bonds, so a formally empty shell has one too.", "Energies are from the Fermi level, and states are counted down to −17 eV. A shell may have gaps between its marks, so its centre is a mean and needn't be a level. Weight in a distant band can pull a mark far out, and the centre too.", "Densities of states are of both spins, and are converged to about 5%, except beside narrow peaks and in dips. Those at the Fermi level are averaged over about 0.1 eV, so beside a steep edge they take in its tail.", "The rest of the states lies in shells that aren't named, such as most elements' outer s, or in no orbital, as between the atoms. Most metals' empty p shells aren't projected on, so their neighbours' counts and shares take in part of that weight.", "The remaining notes are on the crystal's structure and ground state.", "A crystal with this formula and space group has been made, but this one began from another, predicted structure, and needn't have the same arrangement of atoms.", "r²SCAN puts the magnetic metals Cr, Fe and Co too low in energy beside many of their compounds, so one that has been made can seem unstable, most of all where that element is among its competing phases.", "r²SCAN can give a metal moments that are too large, or that the real one lacks, and can choose the wrong order."], "caution": "The crystal's structure or ground state is in some doubt; see the notes after the results.", "values": {"filled_shells": {"Cr 3d": {"electrons_per_atom": 5.0, "centre_eV": -2.94, "lower_mark_eV": -7.2, "upper_mark_eV": -0.7}, "C 2p": {"electrons_per_atom": 3.3, "centre_eV": -4.86, "lower_mark_eV": -6.9, "upper_mark_eV": -2.5}}, "states_at_the_fermi_level_per_eV_per_atom": 0.37, "mean_states_per_eV_per_atom_in_ranges_from_the_fermi_level": {"−1.5 to 0 eV": 0.61, "−0.3 to 0 eV": 0.41, "0 to 0.3 eV": 0.41, "0 to 1.5 eV": 0.78}, "shares_at_the_fermi_level_percent": {"Cr 3d": 89, "C 2p": 8, "the rest": 3}, "states_at_the_fermi_level_per_eV_per_atom_of_its_element": {"Cr 3d": 0.55, "C 2p": 0.072}}, "structure": {"cell": {"a": 8.005, "b": 2.786, "c": 7.992}, "sites": [["Cr", "4c", 0.0608, 0.25, 0.135], ["Cr", "4c", 0.2081, 0.25, 0.8174], ["Cr", "4c", 0.3846, 0.25, 0.0697], ["C", "4c", 0.3104, 0.25, 0.4984], ["C", "4c", 0.4673, 0.25, 0.8257]], "relaxed_in": "r²SCAN", "starting_structure": "a calculated one from the Alexandria database"}, "ground_state": {"method": "r²SCAN", "program": "our DFT code", "energy_above_hull_meV_per_atom": 16, "magnetic_order": "antiferromagnetic"}, "notes_on_the_results": {"notes": ["Within 1.5 eV of the Fermi level the density of states, per eV and atom and averaged over about 0.1 eV, is highest (1.02) at +1.10 eV. Within 1.5 eV of the Fermi level it is lowest (0.37) at the Fermi level.", "The remaining notes are on the crystal's structure and ground state.", "The crystal lies 16 meV per atom above another structure of this formula, a measured one (COD 9009906) in space group Pnma too but with its atoms arranged differently."]}, "run_times": {"this_property": ["Our DFT code, r²SCAN single point with density of states (20 atoms, 325 k-points, 1,656-point k-mesh for the density of states, spin-polarised): 3.7 min on 16 vCPUs (AMD EPYC)."]}}